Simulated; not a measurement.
{"formula": "Zn0.75Mn0.25S", "space_group": "F-43m", "property": "random alloy", "of": {"alloy": "Zn1-xMnxS", "x": 0.25}, "method": {"name": "r²SCAN on a special quasirandom cell of 64 atoms, at 0 K and without the entropy of mixing; the gap is HSE06's without spin–orbit coupling, from that cell's highest filled level to its lowest empty one", "program": "The DFT code, and icet 4.0 for the arrangement", "known_error": "In our tests on eight chalcogenides of divalent manganese, HSE06 missed the measured gap by 0.3 eV on average, and was about 1 eV too narrow in the one oxide."}, "notes": ["The gap is that of one small arrangement, whose outermost levels may lie on a few atoms, so it can differ in a larger cell.", "The cell's spins were started in the antiferromagnetic order that was found for MnS. No other start was tried, so a lower state may exist, and a real alloy's spins may be disordered. The mixing energy is taken from each end member's own lowest state, which for ZnS has no moments.", "Without a U, r²SCAN's gap in a compound with moments on an open d shell can be several times too narrow, or missing.", "r²SCAN can choose the wrong magnetic order for an end member, or give one to a crystal that really has none.", "The distances are means over each shared site's 4 nearest atoms."], "structure": {"cell": {"a": 5.434}, "sites": [[{"Zn": 0.75, "Mn": 0.25}, "4a", 0, 0, 0], ["S", "4c", 0.25, 0.25, 0.25]], "relaxed_in": "r²SCAN", "starting_structure": "one between the relaxed ZnS and MnS, both begun in the structure of ZnS, which is a measured one from the Crystallography Open Database"}, "values": {"band_gap_eV": 3.27, "mixing_energy_meV_per_atom": 11.3, "interaction_parameter_eV_per_shared_site": 0.121, "formation_energy_eV_per_atom": -1.005, "net_spin_moment_μB_per_atom": 0.0, "mean_sizes_of_spin_moments_in_atomic_spheres_μB": {"Mn": 4.14}, "density_g_per_cm3": 3.93, "volume_Å3_per_atom": 20.05, "volume_above_vegards_law_percent": 0.3, "mean_nearest_neighbour_distances_Å": {"Zn–S": 2.34, "Mn–S": 2.39}}, "ground_state": {"method": "r²SCAN", "program": "dft", "energy_above_hull_meV_per_atom": 11}, "notes_on_the_results": {"notes": ["The search for the arrangement kept half of the Mn atoms on the sites of each direction of spin, as a random alloy has them on average.", "The structure is the supercell's average, in ZnS's symmetry, and the atoms lie up to 0.09 Å from its sites. A learned potential took the relaxation's first steps, and DFT finished it.", "The formation energy is relative to antiferromagnetic δ-Mn (lower in r²SCAN than its usual form), hcp Zn and orthorhombic S₈.", "The MnS on the hull lies 45 meV per atom below its usual form, which is in space group Fm-3m (COD 9008675).", "Another structure of this formula, one from the Materials Project in space group P3m1, lies 1 meV per atom below the crystal, which counts as a tie, and has nearly the same volume."]}, "run_times": {"this_property": ["r²SCAN single point, 15 runs: from 5 s (2 atoms, 6×6×6 k-mesh, spin-polarised) to 19 s (8 atoms, 256 k-points, spin-polarised) on 4 vCPUs (Intel Xeon), summing to 2.5 min.", "r²SCAN single point (64 atoms, 36 k-points, spin-polarised): 8.0 min on 16 vCPUs (Intel Xeon).", "r²SCAN relaxation, 4 runs: from 4 s (2 atoms, 6×6×6 k-mesh, 4 steps) to 18 s (8 atoms, 75 k-points, spin-polarised, 5 steps) on 4 vCPUs (Intel Xeon), summing to 40 s.", "r²SCAN relaxation (64 atoms, 12 k-points, spin-polarised, 5 steps): 5.4 min on 16 vCPUs (Intel Xeon).", "r²SCAN single point with band energies, 3 runs: from 4 s (2 atoms, 6×6×6 k-mesh, bands at 2 k-points) to 17 s (8 atoms, 256 k-points, bands at 11 k-points, spin-polarised) on 4 vCPUs (Intel Xeon), summing to 26 s.", "r²SCAN single point with band energies, 3 runs (spin-polarised): from 13 s (8 atoms, 256 k-points, bands at 62 k-points) to 16 min (64 atoms, 36 k-points, bands at 44 k-points) on 16 vCPUs (Intel Xeon), summing to 23 min.", "The learned potential PET-OMat, first guess at the structure, which DFT may not use (2 atoms): 8 s on 4 vCPUs (AMD EPYC).", "The learned potential PET-OMat, relaxations of the shaken end members, with the choice of their supercell (64 atoms): 21 s on 4 vCPUs (AMD EPYC).", "icet and the learned potential PET-OMat, search for a special quasirandom structure, and its relaxation to start DFT from, 2 runs (64 atoms): 16 to 27 s each on 4 vCPUs.", "HSE06 single point with band energies (64 atoms, 4 k-points, bands at 1 k-point, spin-polarised): 5.2 min on 32 vCPUs (Intel Xeon).", "Together these used 13 vCPU-hours.", "Its runs, timed or not, include those on its pure end members."]}}